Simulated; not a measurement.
{"formula": "Cs2SrV4O12", "space_group": "P4/mmm", "property": "refractive index and optical absorption", "method": {"name": "r²SCAN by independent particles, moved to HSE06's gap, without excitons, local fields, phonons or spin–orbit coupling", "program": "dft", "known_error": "In our tests on 54 crystals with direct gaps over 1.2 eV, it missed the refractive index measured below the gap by 3% on average, while Abbe numbers were about a quarter too high, and absorption near the edge was often only half the measured."}, "notes": ["The onsets share the error of HSE06's gap. In our tests on 35 oxides of early transition metals to which it gave over 4 eV, HSE06's gap was always wider than the measured one, mostly an edge of absorption, by 1.0 eV on average.", "The remaining notes are on the crystal's structure and ground state.", "In a chromate or an alkali metal's vanadate, the gap in r²SCAN can be too wide, as four were by 15 to 23% in our tests."], "values": {"refractive_index_at_long_wavelengths": 1.85, "electronic_permittivity": 3.42, "refractive_index_at_589_nm": 1.9, "refractive_index_at_589_nm_by_polarisation": {"across c": 1.86, "along c": 1.98}, "birefringence_at_long_wavelengths": 0.117, "birefringence_at_589_nm": 0.12, "abbe_number": 24, "onset_of_direct_absorption_at_1_per_μm_eV": 4.54, "onset_above_band_gap_eV": 0.31, "onset_of_direct_absorption_at_10_per_μm_eV": 4.93, "direct_absorption_at_589_nm_per_μm": 0, "efficiency_of_an_ideal_solar_cell_0.5_μm_thick_by_direct_absorption_percent": 0.0}, "structure": {"cell": {"a": 7.922, "c": 5.612}, "sites": [["Cs", "2e", 0, 0.5, 0.5], ["Sr", "1b", 0, 0, 0.5], ["V", "4j", 0.2773, 0.2773, 0], ["O", "4n", 0.2371, 0.5, 0], ["O", "8r", 0.1938, 0.1938, 0.2402]], "relaxed_in": "r²SCAN", "starting_structure": "a measured one from the Crystallography Open Database"}, "ground_state": {"method": "r²SCAN", "program": "dft", "energy_above_hull_meV_per_atom": 0, "magnetic_order": "none"}, "notes_on_the_results": {"notes": ["Every transition is moved up by 1.20 eV, which makes the least direct gap 4.23 eV, as in HSE06. That is also its band gap.", "The transition across r²SCAN's least direct gap, at M, is forbidden or nearly so: its Kane energy 2|p|²/m is under 0.01 eV. The first transition at that point whose mean Kane energy is 1 eV or more lies 0.74 eV higher.", "Direct absorption that is under 1 per μm, but can still matter in a thick piece, begins at the least direct gap of 4.23 eV.", "Some polarisation reaches 1 per μm at 4.48 eV, and at 4.81 eV all of them do, a spread of 0.33 eV. By axis, it is first reached at 4.81 eV across c and 4.48 eV along c.", "Up to 11 eV, the mean ε₂, smoothed, has peaks of 4.7 at 6.4 eV, 3.8 at 8.2 eV, 4.8 at 8.8 eV and 3.7 at 10.1 eV."]}, "run_times": {"this_property": ["HSE06 single point (19 atoms, 16 k-points): 12 s on 16 vCPUs (AMD EPYC).", "r²SCAN single point with independent-particle optics, 2 runs (19 atoms, 48 k-points): 21 s (1 k-point for the optics, 59 empty bands) and 5.6 min (95 empty bands) on 4 vCPUs (AMD EPYC).", "Together these used 27 vCPU-minutes."]}}